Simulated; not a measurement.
{"formula": "ZnNi4O8", "space_group": "R-3m", "property": "magnetic ground state among collinear orders", "method": {"name": "r²SCAN+U (U = 2.4 eV on Ni)", "program": "dft", "known_error": "On oxides and halides with a U in our tests, it told rightly whether a magnet has a net moment or is an antiferromagnet in 158 of 184, missed measured ordered moments by 0.3 μB on average, and gave an order to 10 of 11 that really have none."}, "notes": ["The moments are spins alone, and a site's is that within a sphere whose radius is about 0.4 of its atom's shortest bond.", "A label such as Ni1 counts that element's sites, in the structure's order.", "In our tests on oxides of divalent Mn or Ni, the gap in r²SCAN with a U was mostly too narrow, by up to 1.8 eV."], "caution": "Some of these results are doubtful; see the notes after them.", "structure": {"cell": {"a": 5.654, "c": 14.817}, "sites": [["Zn", "3a", 0, 0, 0], ["Ni", "3b", 0, 0, 0.5], ["Ni", "9d", 0.5, 0, 0.5], ["O", "6c", 0, 0, 0.2305], ["O", "18h", 0.1539, 0.8461, 0.099]], "relaxed_in": "r²SCAN+U (U = 2.4 eV on Ni)", "starting_structure": "a calculated one from the Alexandria database"}, "values": {"magnetic_order": "antiferromagnetic", "kind_of_order_is_decided_in_this_method": true, "net_moment_μB_per_formula_unit": 0.0, "site_moments_μB": {"Ni1": [1.68, -1.68], "Ni2": [0.03, -0.03, 0.0], "O2": [0.05, -0.05]}, "list_of_orders": [{"order": "the ground state's order (spins opposed in 2/3 of the Ni1–Ni1 pairs at 5.65 Å and 2/3 at 5.92 Å)", "energy_meV_per_magnetic_atom": -10.6}, {"order": "spins opposed in 2/3 of the Ni1–Ni1 pairs at 5.65 Å and 1/3 at 5.92 Å", "energy_meV_per_magnetic_atom": -9.8}, {"order": "spins opposed in none of the Ni1–Ni1 pairs at 5.65 Å and all at 5.92 Å", "energy_meV_per_magnetic_atom": -4.0}, {"order": "parallel spins", "energy_meV_per_magnetic_atom": 0}]}, "ground_state": {"method": "r²SCAN+U", "program": "dft", "energy_above_hull_meV_per_atom": 85}, "notes_on_the_results": {"notes": ["By their coarse meshes of k-points, the list's energies can be several meV off.", "Spins are opposed in 2/3 of the Ni1–Ni1 pairs at 5.65 Å and in 2/3 at 5.92 Å. The spins form alternating (012) layers, 4.1 Å apart.", "This is the lowest state found from five collinear starts. The list's distances and energies, per magnetic atom, are from rougher runs with fewer k-points, on the structure relaxed from parallel spins. With the full k-points, and relaxed only where that promised a gain, this state lies 10.6 meV per magnetic atom below parallel spins. The list leaves out the state without moments, which lies at +1827. The atoms that count as magnetic here are 1/4 of the Ni.", "The electrons with a U may settle in several states, and this is the lowest that a search found in this cell."]}}